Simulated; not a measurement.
{"formula": "SrGaAsO", "space_group": "P6_3mc", "property": "piezoelectric response", "method": {"name": "r²SCAN, from the Berry phases and stresses of strained cells, the Born charges and the vibrations at Γ, at 0 K", "program": "dft", "known_error": "In our tests of r²SCAN on three crystals like wurtzite, d₃₃ was 2 to 20% from the measured one, and a soft crystal's coefficients, or those whose electrons' and atoms' parts largely cancel, can be much further off."}, "notes": ["The coefficients are the independent ones of one domain, in Voigt's notation, with x along a and y in the plane of a and b. e is for a held strain, and d for a free crystal. Both change sign in the inverted crystal.", "The remaining notes are on the crystal's structure and ground state.", "The gap in r²SCAN is typically 20 to 30% too narrow, by our tests."], "caution": "Some of these results are doubtful; see the notes after them.", "structure": {"cell": {"a": 4.024, "c": 11.828}, "sites": [["Sr", "2b", "1/3", "2/3", 0], ["Ga", "2a", 0, 0, 0.2206], ["As", "2b", "1/3", "2/3", 0.2951], ["O", "2a", 0, 0, 0.0636]], "relaxed_in": "r²SCAN", "starting_structure": "a calculated one from the Alexandria database"}, "values": {"largest_longitudinal_e_C_per_m2": 0.48, "largest_longitudinal_d_pC_per_N": 5.5, "largest_shear_d_pC_per_N": 12.7, "size_of_hydrostatic_d_pC_per_N": 3.1, "largest_longitudinal_g_mV_m_per_N": 48.6, "largest_thickness_coupling_k2_percent": 1.8, "largest_shear_thickness_coupling_k2_percent": 4.6, "largest_clamped_film_e31f_C_per_m2": 0.41, "largest_harvesting_figure_GPa": 1.5, "e_C_per_m2": {"e15": 0.45, "e31": 0.32, "e33": 0.06}, "d_pC_per_N": {"d15": 12.7, "d31": 1.9, "d33": -0.8}, "elastic_constants_GPa": {"C11": 133, "C12": 48.1, "C13": 35.0, "C33": 96.2, "C44": 35.0}}, "ground_state": {"method": "r²SCAN", "program": "dft", "energy_above_hull_meV_per_atom": 0, "magnetic_order": "none"}, "notes_on_the_results": {"notes": ["The longitudinal e is largest in size along any direction 54° from c, at +0.48 C/m². Of that, −0.11 comes from the electrons with the atoms held, and +0.59 from the atoms' shifts.", "A plate's most nearly longitudinal thickness vibration has a coupling k² of up to 1.8%, with the plate's normal along any direction 48° from c. Along it, the static permittivity with the cell held is 12.0, and the stiffness against stretching is 112 GPa. A shear thickness vibration's k² is up to 4.6%, with the normal along any direction normal to c. Its motion is along (x, y, z) = (0.00, 0.00, 1.00) if the normal lies along x, with an e of 0.45 C/m² in size and a stiffness at zero field of 35.0 GPa. The static permittivity along that normal is 13.3.", "In a film that its substrate holds in the plane, the transverse coefficient e₃₁,f, which is the charge on its faces for a stretch in the plane, is up to 0.41 C/m² in size, with the film's normal along any direction 57° from c. With that normal, e₃₁,f is −0.41 C/m² for a stretch along (x, y, z) = (−0.55, 0.00, 0.84) if the normal lies between x and z, against +0.01 for one across that. Of the −0.41, +0.30 comes from the electrons with the atoms held, and −0.71 from the atoms' shifts. The harvesting figure e₃₁,f²/ε is up to 1.5 GPa, with the normal along any direction 56° from c, where the film's relative permittivity is 12.6.", "In size, the largest longitudinal d is 5.5 pC/N, along any direction 56° from c. The largest voltage coefficient g of a plate with electrodes on its faces, which is d over the free crystal's permittivity, both along its normal, is 48.6 mV m/N, along any direction 53° from c. The largest shear coefficient of any cut is 12.7 pC/N in size, with the field along any direction normal to c, and the shear in a plane that contains the field. The hydrostatic coefficient, which is the polarisation that an equal pressure on all sides gives, is 3.1 pC/N in size. For a field along the polar axis, in whichever sense gives the larger result, the least of the three principal strain coefficients is −0.8 pC/N. That is no further from zero than its error of 0.8 pC/N, so its sign isn't settled."]}, "run_times": {"this_property": ["r²SCAN DFPT Γ-point phonons, permittivity and Born charges with their ground state (8 atoms, 147 k-points, 845-point k-mesh for the density and further k-points of its own for the field's response): 85 s on 16 vCPUs (AMD EPYC).", "r²SCAN single point with Berry-phase polarisation, 5 runs (8 atoms, 192 k-points): 10 to 21 s each on 4 vCPUs (AMD EPYC), summing to 70 s.", "Together these used 27 vCPU-minutes."]}}